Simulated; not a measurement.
{"formula": "Mn2O3", "space_group": "C2/c", "property": "band gap", "method": {"name": "HSE06, without phonons or spin–orbit coupling", "program": "dft", "known_error": "In our tests on 44 magnetic insulators of 3d metals, HSE06 missed the measured gap, mostly an edge of absorption, by 0.7 eV on average, and was usually too wide."}, "notes": ["HSE06's band edges were sought on its k-mesh, at points where the ground state's bands lie at or near their edges, and where its own levels pointed to a narrower gap. So a place that symmetry doesn't fix is usually taken from those bands, and is only rough.", "Coordinates of k are in the reciprocal axes of the conventional cell.", "The remaining notes are on the crystal's structure and ground state.", "r²SCAN+U can choose the wrong magnetic order, or give one to a crystal that really has none."], "caution": "The crystal's structure or ground state is in some doubt; see the notes after the results.", "structure": {"cell": {"a": 8.312, "b": 5.408, "c": 5.386, "beta": 120.97}, "sites": [["Mn", "8f", 0.0944, 0.2461, 0.0465], ["O", "4e", 0, 0.4131, 0.25], ["O", "8f", 0.1535, 0.1212, 0.7563]], "relaxed_in": "r²SCAN+U (U = 1.7 eV on Mn)", "starting_structure": "a calculated one from the Materials Project"}, "values": {"band_gap_eV": 2.47, "gap_type": "indirect", "valence_top_at": "near k = (0.89, 0, −0.17)", "conduction_bottom_at": "near k = (0.57, 0, −0.61)", "least_direct_gap_eV": 2.57, "least_direct_gap_at": "zone-boundary point k = (1, 0, 0)", "sizes_of_the_largest_moments_within_atomic_spheres_μB": {"Mn": 3.28}}, "measured": ["Measured on Mn2O3 (ζ, perovskite, P-1): band gap 0.45 eV (direct).", "Measured on Mn2O3 (Pbca): ordered moment 3.3 μB (for Mn, 2 K, neutron powder diffraction).", "Measured on Mn2O3 (Pbca): ordered moment 3.1 μB (for Mn, 2 K, neutron powder diffraction)."], "ground_state": {"method": "r²SCAN+U", "program": "dft", "energy_above_hull_meV_per_atom": 42, "band_gap_eV": 1.07, "magnetic_order": "antiferromagnetic"}, "notes_on_the_results": {"notes": ["The remaining notes are on the crystal's structure and ground state.", "The crystal lies 42 meV per atom above another structure of this formula, a measured one (COD 9007520) in space group Pbca."]}, "run_times": {"this_property": ["HSE06 single point with band energies (10 atoms, 75 k-points, bands at 7 k-points, spin-polarised): 25 s on 16 vCPUs (AMD EPYC)."]}}